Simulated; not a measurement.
{"formula": "BaSmAgS3", "space_group": "Cmcm", "property": "band gap", "method": {"name": "HSE06, without phonons or spin–orbit coupling", "program": "our DFT code", "known_error": "In our tests on 80 compounds of Cu or Ag, HSE06 missed the measured gap by 0.35 eV on average, and was usually too narrow."}, "notes": ["Real 4f levels can lie within the gap, and absorb light below it.", "Coordinates of k are in the reciprocal axes of the conventional cell.", "The remaining notes are on the crystal's structure and ground state.", "Sm is calculated as trivalent, with its 4f electrons held in the core, so their moment and levels are left out. Its PAW file is pslibrary's, regenerated with an added f projector that was set by agreement with VASP.", "Sm's empty 4f level may really lie below the conduction band, and narrow the gap."], "caution": "The crystal's structure or ground state is in some doubt; see the notes after the results.", "values": {"band_gap_eV": 2.44, "gap_type": "indirect", "valence_top_at": "Γ", "conduction_bottom_at": "zone-boundary point k = (0, 1, 0)", "least_direct_gap_eV": 2.72, "least_direct_gap_at": "zone-boundary point k = (0, 1, 0)"}, "structure": {"cell": {"a": 4.152, "b": 13.672, "c": 10.42}, "sites": [["Ag", "4c", 0, 0.4698, 0.25], ["Ba", "4c", 0, 0.7469, 0.25], ["Sm", "4a", 0, 0, 0], ["S", "4c", 0, 0.0781, 0.25], ["S", "8f", 0, 0.3635, 0.054]], "relaxed_in": "r²SCAN+rVV10", "starting_structure": "a calculated one from the Open Quantum Materials Database"}, "ground_state": {"method": "r²SCAN+rVV10", "program": "our DFT code", "energy_above_hull_meV_per_atom": 0, "band_gap_eV": 1.87, "magnetic_order_without_4f_moments": "none"}, "notes_on_the_results": {"notes": ["The remaining notes are on the crystal's structure and ground state.", "Learned potentials relaxed some other structures of this formula and put them higher, and DFT didn't calculate them, so one may still be lower."]}, "run_times": {"this_property": ["Our DFT code, HSE06 single point with band energies (12 atoms, 48 k-points, bands at 1 k-point): 2.4 min on 16 vCPUs (Intel Xeon)."]}}